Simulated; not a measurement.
{"material": "amorphous GeO₂", "defect": "As in place of Ge", "method": "These results are calculated by density functional theory, in the hybrid HSE06 unless a key names another functional. The film is modelled by 6 periodic cells, with no surface, which were chosen from 11 for a low energy and a wide gap. First the learned potential PET-MAD-S 1.6 quenched them from the melt at about 60 K/ps, with springs to keep hot anions from pairing. r²SCAN then aged each by keeping whichever of over 100 local disturbances lowered it, and r²SCAN+rVV10 relaxed it to zero stress. Plain r²SCAN then relaxed its atoms once more. Each site is a random Ge atom of a cell. The film only relaxes about the defect, and isn't melted or annealed with it, so an impurity that was there during growth may be bonded otherwise. Our plane-wave PAW DFT code relaxed each charge at fixed volume and spin, first in r²SCAN (500 eV) from distorted starts and from the neighbouring charges' structures, and then in HSE06 (450 eV) from the best of those, at the k-point (¼, ¼, ¼), with Γ too for the band edges. Spin–orbit coupling and zero-point motion are left out. Charged cells have Kumagai and Oba's correction, and vertical levels that of Gake et al., both in our own code, with the film's dielectric constants from perturbation theory in r²SCAN, at Γ in one to three of its cells.", "known_error": "In our tests, mostly on vacancies, H and main-group guests in oxides and nitrides, a site's thermodynamic level in HSE06 moved by 0.05 eV in VASP at the same structures (root mean square), by 0.2 in a cell four times as large, and by 0.2 with 60% more starts, which moved a mean of six sites by 0.1. Most hardly moved, and a few by 1 eV or more. Those starts moved HSE06's vertical levels by 0.4 eV, and formation energies in both HSE06 and r²SCAN by 0.2, apart from two sites in Si₃N₄. Where we compared them, HSE06's gaps of such cells lay from about 1.5 eV under measured ones (SiO₂ and AlN) to about 1 over (Nb₂O₅), so whether a level near an edge is in a real film's gap isn't settled.", "check_against_measurements": "In HSE06, eleven vertical levels in amorphous oxides were 0.9 eV from measured absorption, photoemission and detrapping energies (root mean square), which misses our bar of 0.6, though an absorption also has the attraction that these leave out. The error in a change was 1.2 eV, against 2.1 for predicting none. HSE06's thermodynamic levels in two silicate glasses failed against redox potentials in melts: under 80% of pairs were in order, and changes were worse than predicting none. A melt compensates each charge and these cells don't, and the errors follow the defect's charge, by about 1 eV for each unit.", "definitions": "A level is the Fermi level at which two relaxed charges are equal in energy, whatever barrier lies between them. A vertical level keeps the atoms of its first charge, and has no attraction between electron and hole. Each method's edges are its own highest filled and lowest empty levels of the same cell with nothing added. They can be tail states, and they and the film's own traps can lie on the miscoordinated atoms that a fast quench leaves. U is the level at which a charge gains an electron less that at which it loses one. It is given only at sites where every carrier is on or beside the defect, and the spin on the As changes in both steps with no bond between anions made or broken, so its mean needn't be the difference of the mean levels. A carrier counts as spread if under about half of it lies in a sphere of 15 atoms' volume. So small a cell can't hold a shallow, hydrogen-like state. A state with no unpaired electron is spin-restricted. Each method has its own state of each charge, which is the lowest that it found, except that one with a spread carrier has to be 0.7 eV lower to count, and one with a carrier trapped elsewhere 0.5 eV. Charges that weren't tried can be lower, as the film itself can trap further carriers. A bond is any contact within 0.45 Å of the covalent radii's sum that no third atom bridges at over 80°. Formation energies have the Fermi level at the method's own valence edge, and exchange atoms with black As and Ge. They leave out what the glass itself gained, where undoing the defect shows a gain. If the As held all the change, its formal valence would be the charge plus 4. An atom's spin or share is that in its Voronoi cell.", "charges_tried": ["+1", "0", "−1"], "site": "6 of 6", "place_angstrom": [10.29, 5.98, 3.48], "bonds_of_the_Ge_that_was_there_in_r2scan": "O at 1.75, O at 1.75, O at 1.75, O at 1.77 Å", "the_host_cells_atoms_by_number_of_bonds_in_r2scan": {"Ge": {"4": 36}, "O": {"2": 72}}, "structure_before_relaxing_made_from_the_r2scan_host": {"lattice_angstrom": [[12.216, -0.336, -0.375], [-0.352, 12.298, 0.174], [-0.378, 0.186, 11.481]], "positions_angstrom": {"Ge1": [4.86, 0.44, 0.19], "Ge2": [6.83, 8.52, 10.1], "Ge3": [-0.54, 3.35, 10.43], "Ge4": [0.73, 9.36, 10.86], "Ge5": [4.32, 2.21, 8.97], "Ge6": [9.07, 8.0, 1.31], "Ge7": [1.39, 0.42, 5.83], "Ge8": [5.92, 10.61, 8.27], "Ge9": [1.84, 3.31, 5.37], "Ge10": [2.24, 6.26, 4.77], "Ge11": [1.4, 2.48, 8.1], "Ge12": [11.34, 9.26, 7.46], "Ge13": [0.03, 0.58, 3.05], "Ge14": [2.13, 7.08, 8.0], "Ge15": [7.05, 9.04, 5.98], "Ge16": [1.27, 8.75, 3.51], "Ge17": [6.58, 1.39, 7.22], "Ge18": [6.08, 2.75, 1.65], "Ge19": [3.29, 4.46, 1.14], "Ge20": [4.14, 5.23, 9.86], "Ge21": [1.81, 9.72, 6.42], "Ge22": [4.03, 10.02, 10.54], "Ge23": [-0.35, 6.58, 10.3], "Ge24": [3.63, 7.49, 2.4], "Ge25": [1.88, 1.79, 1.03], "Ge26": [6.91, 4.95, 11.27], "Ge27": [7.38, 5.02, 2.96], "Ge28": [11.21, 3.07, 3.67], "Ge29": [9.01, 1.97, 5.55], "Ge30": [6.43, 7.96, 3.19], "Ge31": [9.42, 6.96, 6.29], "Ge32": [11.46, 10.01, 1.29], "Ge33": [9.22, 1.82, 8.48], "Ge34": [9.28, 11.52, 6.87], "Ge35": [8.71, 6.24, 9.04], "O36": [11.63, 1.87, 2.5], "O37": [2.03, 3.4, 1.7], "O38": [2.29, 3.55, 7.04], "O39": [2.88, 4.55, 10.86], "O40": [0.54, 10.41, 0.48], "O41": [0.18, 3.42, 8.85], "O42": [-0.02, 9.72, 9.33], "O43": [9.75, 2.62, 7.01], "O44": [10.88, 11.55, 1.84], "O45": [1.59, 0.6, 2.27], "O46": [3.52, 6.52, 8.88], "O47": [2.37, 8.69, 2.14], "O48": [0.56, 1.89, -0.12], "O49": [5.15, 1.23, 10.16], "O50": [9.58, 0.33, 5.34], "O51": [1.99, 6.26, 6.47], "O52": [7.41, 7.42, 8.84], "O53": [8.11, 7.6, -0.08], "O54": [2.33, 1.67, 4.97], "O55": [-0.35, 4.98, 11.04], "O56": [7.47, 2.04, 8.59], "O57": [10.27, 6.95, 2.03], "O58": [6.99, 3.31, 3.04], "O59": [6.51, 3.29, 11.62], "O60": [4.78, 3.91, 1.82], "O61": [9.41, 0.08, 8.22], "O62": [2.63, 1.84, 9.15], "O63": [5.15, 8.23, 2.01], "O64": [6.4, 11.95, 7.29], "O65": [4.89, 1.72, 7.39], "O66": [8.73, 5.37, 3.98], "O67": [9.08, 5.65, 7.42], "O68": [2.01, 11.43, 6.69], "O69": [8.31, 10.18, 6.35], "O70": [6.22, 6.23, 3.46], "O71": [10.04, 9.28, 0.63], "O72": [10.02, 8.15, 7.45], "O73": [4.78, 3.89, 8.95], "O74": [5.81, 9.23, 7.19], "O75": [5.75, 1.04, 1.59], "O76": [2.24, 9.49, 4.76], "O77": [9.56, 2.81, 4.15], "O78": [-0.15, 12.2, 4.83], "O79": [3.34, 1.26, 0.28], "O80": [10.88, 10.87, 7.05], "O81": [10.2, 6.75, 9.81], "O82": [3.65, 7.04, 4.11], "O83": [11.3, 4.65, 2.97], "O84": [0.3, 7.75, 11.42], "O85": [0.6, 6.76, 8.8], "O86": [2.43, 4.57, 4.33], "O87": [7.99, 8.47, 2.6], "O88": [8.1, 4.91, 10.01], "O89": [4.17, 11.19, 11.86], "O90": [10.01, 2.49, 9.87], "O91": [5.13, 8.65, 10.6], "O92": [2.62, 8.74, 7.64], "O93": [0.89, 7.09, 3.99], "O94": [7.26, 2.0, 5.72], "O95": [0.08, 3.34, 5.4], "O96": [2.45, 9.33, 10.61], "O97": [4.36, 10.87, 9.03], "O98": [10.63, 6.73, 5.05], "O99": [-0.19, 9.58, 3.14], "O100": [7.88, 5.41, 1.32], "O101": [7.87, 7.52, 5.71], "O102": [6.14, 9.1, 4.48], "O103": [7.12, 10.16, 9.5], "O104": [0.17, 9.12, 6.52], "O105": [5.48, 5.87, 10.8], "O106": [0.64, 1.18, 7.22], "O107": [3.06, 6.14, 1.46], "As108": [10.29, 5.98, 3.48]}}, "gap_in_hse06_ev": 5.16, "gap_in_r2scan_ev": 3.88, "levels": [{"charges": "+1/0", "above_valence_edge_in_hse06_ev": 3.77, "below_conduction_edge_in_hse06_ev": 1.39, "above_valence_edge_in_r2scan_ev": 2.69}, {"charges": "0/−1", "above_valence_edge_in_hse06_ev": 3.77, "below_conduction_edge_in_hse06_ev": 1.39, "above_valence_edge_in_r2scan_ev": 2.85}, {"charges": "+1/−1", "above_valence_edge_in_hse06_ev": 3.77, "below_conduction_edge_in_hse06_ev": 1.39, "above_valence_edge_in_r2scan_ev": 2.77}], "vertical_levels": [{"from_charge": "0", "to_charge": "+1", "above_valence_edge_in_hse06_ev": 1.36, "below_conduction_edge_in_hse06_ev": 3.8}, {"from_charge": "0", "to_charge": "−1", "above_valence_edge_in_hse06_ev": 5.17, "below_conduction_edge_in_hse06_ev": -0.01, "notes_on_hse06": ["Here it lies within the conduction band."]}, {"from_charge": "−1", "to_charge": "0", "above_valence_edge_in_hse06_ev": 2.43, "below_conduction_edge_in_hse06_ev": 2.73}], "u_by_charge_in_hse06_ev": {"0": 0.0}, "states_in_hse06": [{"charge": "+1", "unpaired_electrons": 0, "lowest_of_the_charges_tried_at_fermi_levels": "below 3.77 eV", "formation_energy_in_r2scan_ev": -0.2, "correction_included_in_hse06_ev": 0.3, "bonds_of_the_added_As": "O at 1.67, O at 1.68, O at 1.68, O at 1.70 Å", "unpaired_electrons_tried_in_either_method": [0], "starts": {"HSE06": 1, "r²SCAN": 7}, "largest_force_ev_per_angstrom": 0.028, "relaxed_positions_of_atoms_that_moved_over_0.15_angstrom": {"Ge27": [7.25, 5.02, 2.88], "O36": [11.45, 1.88, 2.56], "O37": [2.33, 3.26, 1.64], "O43": [9.66, 2.64, 7.14], "O45": [1.53, 0.69, 2.37], "O49": [5.07, 1.33, 10.27], "O59": [6.71, 3.2, 11.65], "O60": [4.99, 4.06, 1.6], "O75": [5.57, 1.09, 1.62], "O77": [9.52, 2.95, 4.33], "O79": [3.12, 0.72, 0.24], "O89": [4.38, 11.13, 11.84], "O105": [5.6, 5.79, 10.69]}}, {"charge": "0", "unpaired_electrons": 1, "carriers": "on or beside the defect", "formation_energy_in_r2scan_ev": 2.49, "bonds_of_the_added_As": "O at 1.74, O at 1.74, O at 1.85, O at 1.89 Å", "atoms_with_most_spin": [{"atom": "As108", "spin": 0.36}, {"atom": "O57", "spin": 0.24, "from_the_added_atom_angstrom": 1.9, "bonds": "Ge at 1.75, As at 1.85 Å"}, {"atom": "O98", "spin": 0.23, "from_the_added_atom_angstrom": 1.9, "bonds": "Ge at 1.74, As at 1.89 Å"}], "unpaired_electrons_tried_in_either_method": [1], "starts": {"HSE06": 1, "r²SCAN": 11}, "largest_force_ev_per_angstrom": 0.022, "relaxed_positions_of_atoms_that_moved_over_0.15_angstrom": {"O57": [10.21, 6.65, 1.64], "O63": [5.28, 8.15, 2.02], "O66": [8.91, 5.45, 3.8], "O70": [6.35, 6.21, 3.57], "O87": [8.15, 8.35, 2.58], "O98": [10.73, 6.34, 5.26], "O100": [7.75, 5.48, 1.27], "O102": [6.3, 9.1, 4.44], "As108": [10.46, 6.13, 3.4]}}, {"charge": "−1", "unpaired_electrons": 0, "carriers": "on or beside the defect", "lowest_of_the_charges_tried_at_fermi_levels": "above 3.77 eV", "formation_energy_in_r2scan_ev": 5.35, "correction_included_in_hse06_ev": 0.27, "bonds_of_the_added_As": "O at 1.80, O at 1.80, O at 1.98, O at 2.08 Å", "unpaired_electrons_tried_in_either_method": [0, 2], "starts": {"HSE06": 1, "r²SCAN": 19}, "largest_force_ev_per_angstrom": 0.047, "relaxed_positions_of_atoms_that_moved_over_0.15_angstrom": {"Ge6": [9.16, 7.82, 1.15], "Ge15": [7.2, 8.92, 6.03], "Ge16": [1.42, 8.73, 3.47], "Ge24": [3.82, 7.46, 2.48], "Ge27": [7.55, 5.05, 2.99], "Ge30": [6.68, 7.88, 3.24], "Ge31": [9.56, 6.73, 6.4], "O46": [3.32, 6.53, 9.01], "O47": [2.6, 8.69, 2.18], "O53": [8.01, 7.7, -0.14], "O57": [10.14, 6.46, 1.44], "O58": [7.14, 3.33, 3.02], "O60": [4.75, 3.81, 2.0], "O63": [5.37, 8.12, 2.07], "O66": [9.03, 5.42, 3.76], "O67": [9.01, 5.57, 7.61], "O69": [8.29, 10.16, 6.54], "O70": [6.43, 6.2, 3.7], "O73": [4.64, 3.94, 8.9], "O82": [3.81, 7.02, 4.19], "O87": [8.23, 8.3, 2.58], "O93": [1.09, 7.07, 3.96], "O96": [2.42, 9.5, 10.55], "O98": [10.78, 6.09, 5.42], "O99": [-0.07, 9.48, 3.06], "O100": [7.54, 5.57, 1.33], "O101": [8.06, 7.44, 5.76], "O102": [6.41, 9.08, 4.48], "O107": [3.2, 6.12, 1.56], "As108": [10.59, 6.22, 3.36]}}]}